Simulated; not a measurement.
{"material": "amorphous Si₈₃Li₁₇ oxide", "nominal_atomic_percent": {"Li": 6.19, "O": 63.57, "Si": 30.24}, "how_its_cells_were_made": "The learned potential PET-MAD-S 1.6 cooled 6 melts of about 99 atoms (starting temperature 4400 to 4500 K) at 120 K/ps, with its pressure corrected to DFT's, to 45% of their starting temperature, and then to 300 K in a few ps. VASP, in r²SCAN+rVV10 without spin, then relaxed each glass's atoms and volume at 0 K. Springs kept the hot anions from pairing. So fast a quench leaves more disorder than a real glass has, and the composition may really crystallise or unmix.", "cell": "Number 2 of 6. One cell's values scatter about the glass's.", "atoms_in_the_cell": {"Li": 6, "O": 63, "Si": 30}, "structure": {"method": "A learned potential's quench, last relaxed in r²SCAN+rVV10 by our DFT code.", "cubic_cell_side_angstrom": 11.018, "positions_angstrom": {"Li": [[1.41, 2.89, 10.79], [3.12, 1.44, 1.94], [2.22, 0.7, 4.48], [9.95, 3.88, 6.74], [1.01, 8.97, 5.36], [3.95, 6.45, 4.43]], "O": [[1.03, 5.81, 0.95], [9.72, 5.12, 5.18], [9.43, 10.71, 10.95], [1.0, 4.14, 4.42], [1.47, 4.66, 9.81], [5.52, 9.61, 8.31], [0.56, 1.06, 10.38], [7.41, 9.08, 6.57], [2.67, 2.44, 3.38], [3.91, 1.85, 6.64], [8.12, 5.58, 3.21], [0.49, 9.11, 3.67], [7.15, 5.45, 5.61], [2.13, 7.94, 1.93], [3.11, 8.84, 8.49], [6.17, 5.83, 0.22], [2.86, 10.26, 2.94], [0.77, 9.71, 9.34], [7.94, 10.5, 8.69], [8.7, 7.56, 4.96], [8.07, 2.91, 6.0], [4.59, 1.6, 9.29], [9.25, 7.38, 7.49], [5.54, 2.21, 4.78], [3.08, 2.56, 0.32], [9.89, 1.13, 5.62], [8.42, 4.67, 7.74], [8.06, 4.17, 10.61], [8.74, 6.36, 0.91], [2.35, 0.6, 8.46], [7.76, 1.6, 10.07], [4.11, 8.16, 4.13], [4.96, 7.4, 9.64], [10.43, 1.51, 1.61], [0.96, 6.51, 5.38], [5.75, 3.06, 0.07], [0.79, 10.25, 1.27], [9.87, 4.1, 1.71], [9.23, 2.64, 3.7], [2.73, 5.38, 3.0], [4.32, 9.68, 10.67], [0.97, 7.87, 7.45], [7.89, 2.36, 1.5], [10.25, 6.0, 9.82], [10.75, 0.59, 7.89], [5.28, 9.53, 2.11], [1.23, 10.86, 5.81], [9.99, 9.57, 6.26], [4.84, 0.83, 0.91], [5.0, 10.69, 4.41], [6.85, 10.32, 0.1], [5.73, 3.79, 6.9], [3.67, 6.24, 0.74], [7.93, 6.47, 9.37], [7.55, 0.72, 4.41], [10.63, 6.17, 3.04], [3.7, 4.15, 5.11], [4.13, 5.0, 9.51], [10.79, 5.42, 7.55], [2.66, 3.16, 8.3], [2.4, 5.67, 7.53], [1.55, 7.28, 9.93], [6.33, 0.41, 6.65]], "Si": [[3.42, 1.75, 8.18], [0.87, 0.26, 8.98], [8.87, 8.42, 6.34], [6.06, 0.68, 5.06], [5.36, 10.32, 0.72], [4.49, 2.06, 10.88], [8.01, 0.0, 10.22], [1.6, 8.45, 8.82], [2.54, 3.93, 3.88], [8.38, 5.99, 4.74], [7.3, 4.2, 6.65], [4.68, 3.06, 5.85], [7.34, 2.81, 0.04], [0.71, 5.97, 10.4], [2.38, 6.37, 1.7], [4.31, 9.54, 3.44], [2.73, 4.67, 8.79], [10.79, 0.28, 0.6], [8.63, 1.81, 4.93], [4.5, 8.88, 9.28], [6.81, 10.18, 7.57], [0.11, 5.5, 4.43], [10.78, 0.0, 6.34], [9.27, 6.03, 8.42], [9.36, 2.62, 2.11], [1.48, 9.35, 2.51], [0.99, 6.31, 7.0], [7.73, 5.76, 10.78], [9.37, 5.58, 2.16], [4.74, 6.1, 10.56]]}}, "density": {"method": "The volume that VASP's r²SCAN+rVV10 gave after the learned potential's quench.", "known_error": "It was 4% from the measured density (root mean square) in 45 oxide glasses and dense films.", "g_per_cm3": 2.35}, "thermal_conductivity": {"method": "Calculated by the harmonic theory of Allen and Feldman, in r²SCAN+rVV10 without spin, by our plane-wave PAW DFT code. That relaxed the cell's atoms again at its volume, to 0.003 eV/Å, and found its force constants by perturbation theory, at 500 eV and Γ. They were interpolated to 4×4×4 wavevectors, with the long-ranged forces of the Born charges. A mode's diffusivity sums its couplings to the others by the heat flux, and we gave that sum's delta function a Gaussian's standard deviation of 1.5 meV, which is four spacings of the lower half of the modes. The modes have Bose–Einstein statistics, and the structure is frozen at every temperature. Anharmonicity, the long free paths of sound waves, any electrons' heat and a film's interfaces are left out.", "known_error": "It usually reads low, and it failed its check on films. For about 55 bulk oxide glasses at room temperature, it gave a median 0.8 of the measured value, and 0.65 to 1.1 for eight in ten. About a quarter of those were measured as diffusivities, which we multiplied by our own heat capacities. For 19 oxide and nitride films the median was 0.8 too, but that range was 0.5 to 1.6, and it predicted the changes between one laboratory's films no better than assuming none. In–Zn and In–Ga–Zn oxides read 0.45 to 0.75, and no oxide of Hf or Zr could be checked. Other temperatures are nearly unchecked, and the cold values can be much lower still, as Si₃N₄'s was at 100 K.", "at_300_k_w_per_m_k": 0.997, "along_x_y_and_z_at_300_k_w_per_m_k": [0.991, 0.938, 1.06], "by_temperature_w_per_m_k": {"100 K": 0.47, "150 K": 0.673, "200 K": 0.816, "250 K": 0.92, "300 K": 0.997, "400 K": 1.1, "500 K": 1.17, "600 K": 1.21}}, "dielectric_response": {"method": "Perturbation theory in r²SCAN+rVV10 by our DFT code, on a shifted 2×2×2 mesh, with the ions' part from the harmonic modes at Γ. One soft mode can dominate that part in a cell.", "known_error": "These weren't themselves checked against measurements. In 356 oxide cells both constants were a median 2% above those of a method in VASP, whose static constant erred by about 25% against measured oxides. That one was 1.6 to 1.8 times too high for five of nine films with much La or Zr, and only 0.4 to 0.6 of the four highest measured constants, those of Nb₂O₅, SrTa₂O₆, LaLuO₃ and a bismuth borate.", "electronic_dielectric_constant": 2.27, "static_dielectric_constant": 4.81, "mean_born_charges_e": {"Li": 1.07, "O": -1.63, "Si": 3.22}}, "run_times": ["r²SCAN+rVV10 relaxation, perturbation theory with a field and Allen–Feldman sums in our DFT code (99 atoms): 339 s on 16 vCPUs (AMD EPYC)."]}